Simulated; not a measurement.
{"formula": "Sc3CoRuGa4", "space_group": "P-6", "property": "magnetic ground state among collinear orders", "method": {"name": "r²SCAN", "program": "dft", "known_error": "On metals of V to Ni other than oxides and halides in our tests, it told rightly whether a magnet has a net moment or is an antiferromagnet in 82 of 96, made strong magnets' net moments 14% too large on average, and gave moments to 13 of 22 that have no magnetic order. Its competing phases and elements may have used any of our builds. Put on one zero, their energies agreed within 0.13 meV per atom in nine of ten, but about one magnetic run in fifty ended in another state."}, "notes": ["The moments are spins alone, and a site's is that within a sphere whose radius is about 0.4 of its atom's shortest bond.", "r²SCAN puts the magnetic metals Cr, Fe and Co too low in energy beside many of their compounds, so one that has been made can seem unstable, most of all where that element is among its competing phases.", "Plain r²SCAN's moments in the antiferromagnetic metals that we tested were about right where the measured ones are large, but 1 to 2 μB too high where those are about 2 μB or less. Plain r²SCAN also gives moments, small or large, to many metals that have no magnetic order."], "caution": "Some of these results are doubtful; see the notes after them.", "values": {"magnetic_order": "antiferromagnetic", "kind_of_order_is_decided_in_this_method": false, "net_moment_μB_per_formula_unit": 0.0, "site_moments_μB": {"Sc": [0.11, -0.11], "Co": [0.82, -0.82]}, "list_of_orders": [{"order": "the ground state's order (spins opposed in 2/3 of the Co–Co pairs at 7.25 Å)", "energy_meV_per_magnetic_atom": -3.5}, {"order": "parallel spins on Co", "energy_meV_per_magnetic_atom": 0}, {"order": "no moments", "energy_meV_per_magnetic_atom": 61}]}, "structure": {"cell": {"a": 7.248, "c": 3.237}, "sites": [["Sc", "3j", 0.3059, 0.0415, 0], ["Co", "1b", 0, 0, 0.5], ["Ru", "1c", "1/3", "2/3", 0], ["Ga", "1f", "2/3", "1/3", 0.5], ["Ga", "3k", 0.0552, 0.6683, 0.5]], "relaxed_in": "r²SCAN", "starting_structure": "a calculated one, made by putting other elements into a structure from the Materials Project or the Crystallography Open Database and relaxing it with the learned potential PET-OMat"}, "ground_state": {"method": "r²SCAN", "program": "dft", "energy_above_hull_meV_per_atom": 27}, "notes_on_the_results": {"notes": ["By their coarse meshes of k-points, the list's energies can be several meV off.", "The magnetic order is undecided, since the lowest states are too close to rank with confidence. The values are for one of them. Spins are parallel out to 6.47 Å, and opposed in 2/3 of the Co–Co pairs at 7.25 Å and in 2/3 at 7.94 Å. The spins form alternating (100) layers, 6.3 Å apart.", "This is the lowest state found from seven collinear starts. The list's distances and energies, per Co, are from rougher runs with fewer k-points, on the structure relaxed from parallel spins. With the full k-points, and relaxed only where that promised a gain, this state lies 2.9 meV per Co below the state whose large Co spins are parallel. Relaxing this order promised next to no gain, so its structure is the one to which the parallel start relaxed."]}}